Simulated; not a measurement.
{"material": "Fm-3m ScAs(100) on I4/mcm Ta₂Ni(101)", "family": "joints between two conductors", "design": {"substrate": "Ta2Ni", "film": "ScAs", "fit": 1}, "method": "One abrupt interface between two stoichiometric slabs in vacuum, at 0 K, with the film strained to the substrate. Indices are on the axes of each space group's standard setting. Each crystal was relaxed beforehand in r²SCAN+rVV10 in VASP. The learned potential PET-MAD ranked its faces and endings, and with D3 chose the arrangement, and but for magnetic metals and some other magnets set the film's thinning and inner displacements and each slab's far face, which DFT holds as they are. r²SCAN+rVV10 in our DFT code (PAW, 480 eV, dipole correction) relaxed up to 6 Å on each side of the interface, and the same atoms of each slab alone, for up to three pairs of endings. The values are those of the pair with the highest work of separation less the cost of its two cuts, which is the potential's less what the bare slabs gain in DFT.", "check_against_measurements": {"summary": "The works were compared with published values for 30 pairs. The 6 pairs of solid elements, whose values rest on estimated surface energies, were 0.27 J/m² off (root mean square), but the 24 of a metal on a carbide, nitride or boride, mostly measured as liquid drops and then raised by 28% (the median by which the solid metals' calculated surface energies exceed their liquids' measured surface tensions), were 1.3 J/m² too high on average, and their differences hardly beat predicting none (1.15 against 1.26 J/m²). The work functions of 41 faces, nearly all of elements, were 0.31 eV off, and 0.11 eV too low on average. Works between other compounds, and the distance, are unchecked. About a fifth of the library was added after this comparison: most of its magnets, ordered alloys and semimetals, every crystal of over 24 atoms, and those with Pr, Nd or a noble gas.", "properties": {"work of separation": {"bar": "missed, with an error in a change of 1.18 J/m², against a bar of 0.45 and 1.44 for predicting no change", "least_change_taken_as_resolved": "1.45 J/m²"}, "contact potential": {"bar": "missed, with an error in a change of 0.41 eV, against a bar of 0.30 and 0.82 for predicting no change", "least_change_taken_as_resolved": "0.45 eV"}}}, "warnings": ["Nothing tests how far the two crystals would react in time, or whether this interface could be grown. Other faces, endings or oxygen contents can give very different values."], "caution": "Some of these results are doubtful; see the notes after them.", "substrate": {"formula": "Ta2Ni", "space_group": "I4/mcm", "lattice_lengths_A": [6.167, 6.167, 4.831], "face": "(101)", "cells_in_the_ending": 1, "outer_planes_before_relaxing": "Ta, Ni at 0.3 Å, Ta at 0.7 Å, Ta at 1.9 Å", "on_the_relaxed_bare_face": "each element's outermost atom lies at a depth of 0.0 Å for Ta and 0.1 Å for Ni", "bare_work_function_eV": 4.44}, "film": {"formula": "ScAs", "space_group": "Fm-3m", "lattice_lengths_A": [5.47, 5.47, 5.47], "face": "(100)", "cells_in_the_ending": 1, "outer_planes_before_relaxing": "ScAs, ScAs at 2.7 Å", "on_the_relaxed_bare_face": "each element's outermost atom lies at a depth of 0.0 Å for As and 0.2 Å for Sc", "note": "The lattice lengths are the unstrained crystal's, and the bare levels the strained film's.", "bare_work_function_eV": 4.34}, "fit": "8 cells of ScAs(100) on 5 of Ta₂Ni(101), with [01-1] along [10-1], in 120.8 Å² and 185 atoms; the film is strained by +1.3% and −0.4% in the plane and +0.0% along its normal", "values": {"work_of_separation_J_per_m2": 2.65, "shortest_distance_across_A": 2.5, "contact_potential_eV": -0.1}, "standard_errors": {}, "definitions": {"work_of_separation_J_per_m2": "The energy to part the interface into two relaxed slabs, with the film still strained.", "shortest_distance_across_A": "The shortest distance between an atom of the substrate and one of the film.", "contact_potential_eV": "The film's work function less the substrate's, on the bare faces that join."}, "search": ["the learned potential PET-MAD, with D3's dispersion, relaxed 30 placings of 3 pairs of endings, and has a work of separation of 2.93 J/m² for this one", "Ta₂Ni ends, before relaxing and in one cell of its face, in Ta, Ni at 0.3 Å, Ta at 0.7 Å, Ta at 1.9 Å", "ScAs ends, before relaxing and in one cell of its face, in ScAs, ScAs at 2.7 Å"], "other_endings": ["in the same DFT with Ta₂Ni ending in Ni, Ta at 0.3 Å, Ta at 1.6 Å, Ni at 1.9 Å, which ranks 0.41 J/m² behind: contact potential +0.36 eV and work of separation 2.48 J/m², with a bare work function of 3.98 eV for Ta₂Ni and As–Ni nearest across (its joined cell's furthest atom, of As, moved 0.52 Å)", "in the same DFT with Ta₂Ni ending in Ta, Ta at 1.2 Å, Ni at 1.6 Å, Ta at 1.9 Å, which ranks 0.78 J/m² behind: contact potential +0.88 eV and work of separation 2.13 J/m², with a bare work function of 3.46 eV for Ta₂Ni and As–Ni nearest across (its joined cell's furthest atom, of As, moved 1.49 Å; less sure, for a rearranged joined cell)"], "bonding": "shortest distance across 2.50 Å (As–Ta, the film's atom first); contacts within 1.17 times their covalent radii and 0.7 Å of both atoms' shortest: As–Ta 9.9 per nm² at 2.50–2.94 Å, As–Ni 2.5 per nm² at 2.52–2.57 Å, Sc–Ni 5.0 per nm² at 2.56–3.10 Å, Sc–Ta 8.3 per nm² at 2.96–3.97 Å", "structure": {"cell_A": [[6.156, 4.846, 0.0], [-12.613, 9.691, 0.0], [0.0, 0.0, 38.4]], "symbols": "Ta Ni Ta Ta Ni Ta Ta Ni Ta Ta Ni Ta Ta Ni Ta Ta Ni Ta Ta Ni Ta Ta Ni Ta Ta Ni Ta Ta Ni Ta Ta Ni Ta Ta Ni Ta Ta Ni Ta Ta Ni Ta Ta Ni Ta Ta Ni Ta Ta Ni Ta Ta Ni Ta Ta Ni Ta Ta Ni Ta Ta Ni Ta Ta Ni Ta Ta Ni Ta Ta Ni Ta Ta Ni Ta Ta Ni Ta Ta Ni Ta Ta Ni Ta Ta Ni Ta Ta Ni Ta Ta Ni Ta Ta Ni Ta Ta Ni Ta Ta Ni Ta Ta Ni Ta Sc As Sc As Sc As Sc As Sc As Sc As Sc As Sc As Sc As Sc As Sc As Sc As Sc As Sc As Sc As Sc As Sc As Sc As Sc As Sc As Sc As Sc As Sc As Sc As Sc As Sc As Sc As Sc As Sc As Sc As Sc As Sc As Sc As Sc As Sc As Sc As Sc As Sc As Sc As Sc As", "substrate_atoms": 105, "positions_from_the_learned_potential_A": [[-3.58, 10.24, 6.76], [-6.07, 10.83, 6.9], [-4.84, 13.1, 7.38], [-8.59, 7.68, 8.46], [-7.31, 9.93, 8.83], [-4.85, 10.63, 9.14], [-4.84, 13.11, 10.36], [-8.51, 9.0, 10.69], [-7.23, 11.26, 11.06], [-4.81, 10.66, 12.24], [-9.69, 8.07, 12.59], [-6.02, 13.63, 12.93], [-7.2, 11.27, 14.18], [-4.71, 11.99, 14.52], [-9.59, 9.39, 14.84], [-6.02, 13.67, 16.03], [-5.88, 11.03, 16.46], [-3.36, 11.76, 16.79], [-9.58, 9.41, 17.93], [-7.04, 10.11, 18.46], [-5.74, 12.42, 18.47], [0.24, 5.39, 6.76], [-2.26, 5.98, 6.9], [-1.03, 8.25, 7.38], [1.38, 7.68, 8.46], [-3.5, 5.09, 8.83], [-1.04, 5.78, 9.14], [-1.02, 8.27, 10.36], [-4.69, 4.16, 10.69], [-3.42, 6.41, 11.06], [-1.0, 5.82, 12.24], [0.28, 8.07, 12.59], [-2.21, 8.78, 12.93], [-3.39, 6.44, 14.11], [-0.91, 7.15, 14.44], [-5.79, 4.57, 14.8], [-2.16, 8.81, 16.08], [-2.04, 6.19, 16.3], [0.45, 6.96, 16.59], [-5.7, 4.59, 17.87], [-3.28, 5.31, 18.12], [-1.68, 7.29, 18.48], [-4.75, 5.39, 6.76], [-7.24, 5.98, 6.9], [-6.01, 8.25, 7.38], [-3.6, 7.68, 8.46], [-2.33, 9.93, 8.83], [-6.02, 5.78, 9.14], [-6.01, 8.27, 10.36], [-3.52, 9.0, 10.69], [-2.25, 11.26, 11.06], [-5.98, 5.82, 12.24], [-4.7, 8.07, 12.59], [-7.19, 8.78, 12.93], [-2.22, 11.27, 14.17], [-5.9, 7.15, 14.48], [-4.59, 9.41, 14.85], [-7.17, 8.84, 16.05], [-7.05, 6.18, 16.43], [-4.53, 6.97, 16.64], [-4.49, 9.38, 17.96], [-2.01, 10.01, 18.54], [-6.86, 7.54, 18.46], [-8.56, 10.24, 6.76], [-11.06, 10.83, 6.9], [2.79, 3.41, 7.38], [-7.42, 12.53, 8.46], [-12.3, 9.93, 8.83], [-9.84, 10.63, 9.14], [2.79, 3.42, 10.36], [5.28, 4.16, 10.69], [0.4, 1.57, 11.06], [-9.8, 10.66, 12.24], [4.1, 3.23, 12.59], [1.6, 3.94, 12.93], [0.42, 1.58, 14.15], [-9.7, 11.97, 14.5], [4.2, 4.53, 14.81], [1.63, 3.97, 15.98], [-10.92, 11.02, 16.4], [-8.39, 11.77, 16.8], [4.1, 4.6, 17.91], [0.49, 0.44, 18.42], [1.84, 2.69, 18.44], [5.22, 5.39, 6.76], [2.73, 5.98, 6.9], [-2.2, 3.41, 7.38], [0.21, 2.84, 8.46], [1.49, 5.09, 8.83], [3.94, 5.78, 9.14], [-2.19, 3.42, 10.36], [0.29, 4.16, 10.69], [1.57, 6.41, 11.06], [3.99, 5.82, 12.24], [-0.89, 3.23, 12.59], [-3.38, 3.94, 12.93], [1.61, 6.42, 14.1], [-2.06, 2.29, 14.47], [-0.78, 4.54, 14.79], [-3.36, 3.98, 15.93], [2.91, 6.21, 16.34], [-0.77, 2.1, 16.76], [-0.76, 4.57, 17.91], [1.68, 5.32, 18.22], [-3.3, 2.78, 18.42], [-3.29, 5.8, 31.46], [-2.94, 8.52, 31.64], [-2.94, 8.52, 28.85], [-3.29, 5.79, 28.82], [-3.29, 5.79, 26.11], [-2.94, 8.52, 26.11], [-2.95, 8.54, 23.38], [-3.29, 5.83, 23.35], [-3.37, 5.7, 20.64], [-3.03, 8.62, 20.33], [-0.21, 8.22, 31.46], [-6.02, 6.1, 31.64], [-6.02, 6.1, 28.85], [-0.21, 8.22, 28.82], [-0.21, 8.21, 26.11], [-6.02, 6.09, 26.11], [-6.04, 6.07, 23.36], [-0.25, 8.2, 23.42], [-0.15, 8.23, 20.82], [-6.1, 6.03, 20.45], [-5.67, 8.83, 31.46], [-5.32, 11.55, 31.64], [-5.32, 11.55, 28.85], [-5.67, 8.82, 28.82], [-5.67, 8.82, 26.11], [-5.32, 11.55, 26.11], [-5.33, 11.55, 23.45], [-5.68, 8.79, 23.44], [-5.65, 8.84, 20.86], [-5.37, 11.54, 20.81], [-2.59, 11.25, 31.46], [-8.4, 9.13, 31.64], [-8.4, 9.13, 28.85], [-2.59, 11.24, 28.82], [-2.59, 11.24, 26.11], [-8.4, 9.12, 26.11], [-8.39, 9.14, 23.41], [-2.59, 11.26, 23.38], [-2.73, 11.33, 20.71], [-8.32, 9.12, 20.32], [-8.06, 11.86, 31.46], [4.91, 4.89, 31.64], [4.91, 4.89, 28.85], [-8.06, 11.85, 28.82], [-8.05, 11.85, 26.11], [4.91, 4.88, 26.11], [4.92, 4.87, 23.37], [-8.05, 11.85, 23.35], [-8.12, 11.84, 20.57], [5.09, 4.81, 20.35], [-11.13, 9.43, 31.46], [1.83, 2.46, 31.64], [1.83, 2.46, 28.85], [-11.13, 9.43, 28.82], [-11.13, 9.43, 26.11], [1.83, 2.46, 26.11], [1.84, 2.48, 23.5], [-11.12, 9.43, 23.44], [-11.0, 9.48, 20.83], [1.85, 2.47, 20.92], [2.17, 5.19, 31.46], [-3.63, 3.07, 31.64], [-3.63, 3.07, 28.85], [2.17, 5.19, 28.82], [2.18, 5.19, 26.11], [-3.63, 3.07, 26.11], [-3.61, 3.07, 23.48], [2.19, 5.19, 23.39], [2.21, 5.15, 20.71], [-3.58, 2.99, 20.9], [-0.9, 2.77, 31.46], [-0.55, 5.49, 31.64], [-0.55, 5.49, 28.85], [-0.9, 2.76, 28.82], [-0.9, 2.76, 26.11], [-0.55, 5.49, 26.11], [-0.58, 5.46, 23.33], [-0.89, 2.75, 23.34], [-0.84, 2.7, 20.57], [-0.59, 5.55, 20.44]], "relaxed_positions_A": [[-3.58, 10.24, 6.76], [-6.07, 10.83, 6.9], [-4.84, 13.1, 7.38], [-8.59, 7.68, 8.46], [-7.31, 9.93, 8.83], [-4.85, 10.63, 9.14], [-4.84, 13.11, 10.36], [-8.51, 9.0, 10.69], [-7.23, 11.26, 11.06], [-4.81, 10.66, 12.24], [-9.69, 8.07, 12.59], [-6.02, 13.63, 12.93], [-7.18, 11.28, 14.18], [-4.7, 12.01, 14.54], [-9.56, 9.39, 14.85], [-6.0, 13.7, 16.06], [-5.84, 11.05, 16.47], [-3.3, 11.8, 16.8], [-9.53, 9.44, 17.96], [-6.97, 10.15, 18.46], [-5.64, 12.45, 18.49], [0.24, 5.39, 6.76], [-2.26, 5.98, 6.9], [-1.03, 8.25, 7.38], [1.38, 7.68, 8.46], [-3.5, 5.09, 8.83], [-1.04, 5.78, 9.14], [-1.02, 8.27, 10.36], [-4.69, 4.16, 10.69], [-3.42, 6.41, 11.06], [-1.0, 5.82, 12.24], [0.28, 8.07, 12.59], [-2.21, 8.78, 12.93], [-3.38, 6.44, 14.12], [-0.89, 7.17, 14.46], [-5.78, 4.58, 14.8], [-2.14, 8.82, 16.12], [-2.01, 6.2, 16.33], [0.48, 6.97, 16.6], [-5.64, 4.62, 17.91], [-3.21, 5.28, 18.16], [-1.59, 7.27, 18.51], [-4.75, 5.39, 6.76], [-7.24, 5.98, 6.9], [-6.01, 8.25, 7.38], [-3.6, 7.68, 8.46], [-2.33, 9.93, 8.83], [-6.02, 5.78, 9.14], [-6.01, 8.27, 10.36], [-3.52, 9.0, 10.69], [-2.25, 11.26, 11.06], [-5.98, 5.82, 12.24], [-4.7, 8.07, 12.59], [-7.19, 8.78, 12.93], [-2.21, 11.29, 14.17], [-5.89, 7.18, 14.52], [-4.56, 9.42, 14.86], [-7.14, 8.86, 16.08], [-7.02, 6.19, 16.45], [-4.48, 6.98, 16.67], [-4.41, 9.41, 17.99], [-1.92, 10.04, 18.56], [-6.77, 7.59, 18.48], [-8.56, 10.24, 6.76], [-11.06, 10.83, 6.9], [2.79, 3.41, 7.38], [-7.42, 12.53, 8.46], [-12.3, 9.93, 8.83], [-9.84, 10.63, 9.14], [2.79, 3.42, 10.36], [5.28, 4.16, 10.69], [0.4, 1.57, 11.06], [-9.8, 10.66, 12.24], [4.1, 3.23, 12.59], [1.6, 3.94, 12.93], [0.44, 1.59, 14.15], [-9.68, 11.98, 14.52], [4.22, 4.54, 14.82], [1.65, 3.98, 16.0], [-10.86, 11.04, 16.41], [-8.32, 11.79, 16.81], [4.16, 4.61, 17.93], [0.53, 0.47, 18.41], [1.91, 2.68, 18.48], [5.22, 5.39, 6.76], [2.73, 5.98, 6.9], [-2.2, 3.41, 7.38], [0.21, 2.84, 8.46], [1.49, 5.09, 8.83], [3.94, 5.78, 9.14], [-2.19, 3.42, 10.36], [0.29, 4.16, 10.69], [1.57, 6.41, 11.06], [3.99, 5.82, 12.24], [-0.89, 3.23, 12.59], [-3.38, 3.94, 12.93], [1.62, 6.43, 14.11], [-2.04, 2.29, 14.49], [-0.76, 4.55, 14.8], [-3.33, 3.99, 15.94], [2.94, 6.23, 16.36], [-0.72, 2.11, 16.76], [-0.67, 4.56, 17.91], [1.72, 5.32, 18.24], [-3.28, 2.77, 18.45], [-3.25, 5.8, 31.55], [-2.9, 8.52, 31.73], [-2.9, 8.52, 28.93], [-3.25, 5.79, 28.91], [-3.24, 5.79, 26.2], [-2.9, 8.51, 26.2], [-2.9, 8.52, 23.48], [-3.26, 5.81, 23.41], [-3.33, 5.7, 20.68], [-2.97, 8.61, 20.36], [-0.17, 8.22, 31.55], [-5.97, 6.1, 31.73], [-5.98, 6.09, 28.93], [-0.17, 8.21, 28.91], [-0.17, 8.21, 26.2], [-5.98, 6.09, 26.2], [-5.99, 6.08, 23.47], [-0.19, 8.21, 23.48], [-0.07, 8.21, 20.87], [-6.08, 6.02, 20.45], [-5.63, 8.82, 31.55], [-5.28, 11.55, 31.73], [-5.28, 11.55, 28.93], [-5.63, 8.82, 28.91], [-5.63, 8.82, 26.2], [-5.28, 11.54, 26.2], [-5.29, 11.56, 23.53], [-5.64, 8.8, 23.51], [-5.6, 8.86, 20.91], [-5.33, 11.54, 20.83], [-2.55, 11.25, 31.55], [-8.36, 9.12, 31.73], [-8.36, 9.12, 28.93], [-2.55, 11.24, 28.91], [-2.55, 11.24, 26.2], [-8.36, 9.12, 26.2], [-8.35, 9.14, 23.51], [-2.55, 11.26, 23.44], [-2.69, 11.33, 20.77], [-8.26, 9.13, 20.36], [-8.01, 11.85, 31.55], [4.95, 4.88, 31.73], [4.95, 4.88, 28.93], [-8.01, 11.85, 28.91], [-8.01, 11.85, 26.2], [4.95, 4.88, 26.2], [4.96, 4.88, 23.48], [-8.0, 11.85, 23.43], [-8.06, 11.85, 20.68], [5.13, 4.82, 20.4], [-11.09, 9.43, 31.55], [1.87, 2.46, 31.73], [1.87, 2.46, 28.93], [-11.09, 9.42, 28.91], [-11.09, 9.42, 26.2], [1.87, 2.46, 26.2], [1.88, 2.47, 23.57], [-11.08, 9.42, 23.51], [-10.96, 9.5, 20.89], [1.9, 2.49, 20.97], [2.22, 5.19, 31.55], [-3.59, 3.07, 31.73], [-3.59, 3.07, 28.93], [2.22, 5.18, 28.91], [2.22, 5.18, 26.2], [-3.59, 3.06, 26.2], [-3.57, 3.06, 23.55], [2.23, 5.18, 23.48], [2.27, 5.16, 20.81], [-3.53, 2.99, 20.94], [-0.86, 2.77, 31.55], [-0.51, 5.49, 31.73], [-0.51, 5.49, 28.93], [-0.86, 2.76, 28.91], [-0.86, 2.76, 26.2], [-0.51, 5.49, 26.2], [-0.53, 5.47, 23.43], [-0.85, 2.75, 23.42], [-0.79, 2.72, 20.68], [-0.53, 5.54, 20.5]], "largest_force_eV_per_A": 0.038}, "notes_on_the_results": {"warnings": ["ScAs has few states at its Fermi level, which its faces, strain or doping can therefore move, and it's calculated without spin–orbit coupling."]}, "run_times": ["structure search with the learned potential PET-MAD and D3 (185 atoms): 410 s on 16 vCPUs (AMD EPYC).", "r²SCAN+rVV10 relaxation of a slab in our DFT code, 7 runs (80 to 185 atoms): 71 to 936 s each on 16 vCPUs (AMD EPYC).", "r²SCAN+rVV10 single point of a slab in our DFT code, 6 runs (105 to 185 atoms): 149 to 612 s each on 60 vCPUs (Intel Xeon).", "r²SCAN+rVV10 single point of a slab in our DFT code (80 atoms): 176 s on 16 vCPUs (AMD EPYC)."]}